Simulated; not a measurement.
{"formula": "BaAu2Ga6", "space_group": "P4/mmm", "property": "relaxed structure and formation energy", "method": {"name": "r²SCAN", "program": "dft", "known_error": "On alloys and other crystals with few anions or none in our tests, it missed measured formation enthalpies by 0.05 eV per atom and volumes by 1.5% on average. Its competing phases and elements may have used any of our builds. Put on one zero, their energies agreed within 0.13 meV per atom in nine of ten, but about one magnetic run in fifty ended in another state."}, "notes": ["A learned potential took the relaxation's first steps, and DFT finished it. No distortion of lower symmetry was looked for, except any that an order of spins or orbitals brings, so the crystal may be unstable against one.", "The values with spin–orbit coupling rest on a further run, with no atom moved. All the others leave it out.", "The hull is built from a list of measured and predicted phases of these elements, in the same method. Most of those were relaxed by a learned potential and then loosely by DFT, which in a few left the potential's cell as it was.", "In our tests the cohesive energies of 22 transition metals missed by 0.4 eV per atom on average, and a compound carries its elements' errors in proportion.", "The states at the Fermi level are averaged over about 0.1 eV.", "A label such as Ga1 counts that element's sites, in the structure's order.", "The formation energy is relative to bcc Ba, fcc Au and α-Ga.", "Our list of phases has no other structure of this formula, so none was compared."], "structure": {"cell": {"a": 4.822, "c": 8.044}, "sites": [["Ba", "1a", 0, 0, 0], ["Au", "2h", 0.5, 0.5, 0.1718], ["Ga", "1b", 0, 0, 0.5], ["Ga", "1d", 0.5, 0.5, 0.5], ["Ga", "4i", 0, 0.5, 0.3211]], "relaxed_in": "r²SCAN", "before_relaxation": {"source": "a calculated one from the Alexandria database", "space_group": "P4/mmm", "cell": {"a": 4.848, "c": 8.276}, "sites": [["Ba", "1a", 0, 0, 0], ["Au", "2h", 0.5, 0.5, 0.1677], ["Ga", "1b", 0, 0, 0.5], ["Ga", "1d", 0.5, 0.5, 0.5], ["Ga", "4i", 0, 0.5, 0.3196]]}}, "values": {"formation_energy_eV_per_atom": -0.303, "energy_above_hull_meV_per_atom": 117, "cohesive_energy_eV_per_atom": 3.18, "band_gap_eV": 0.0, "states_at_fermi_level_per_eV_per_atom": 0.3, "unenhanced_sommerfeld_coefficient_mJ_per_K2_per_mol_of_atoms": 0.7, "density_g_per_cm3": 8.43, "volume_Å3_per_atom": 20.78, "magnetic_order": "none", "formation_energy_with_spin_orbit_eV_per_atom": -0.31, "band_gap_with_spin_orbit_eV": 0.0, "states_at_fermi_level_with_spin_orbit_per_eV_per_atom": 0.3, "dimensions_of_bonding": 3, "is_polar": false, "nearest_neighbours_Å": {"Au–Ga": 2.64, "Ga–Ga": 2.81, "Ba–Ga": 3.53}, "neighbours": {"Ba": "8 Ga at 3.53 Å and 8 Au at 3.68 Å", "Au": "5 Ga (1 at 2.64 and 4 at 2.69 Å), 1 Au at 2.76 Å and 4 Ba at 3.68 Å", "Ga1": "8 Ga at 2.81 Å [cube]", "Ga2": "2 Au at 2.64 Å and 8 Ga at 2.81 Å", "Ga3": "2 Au at 2.69 Å, 5 Ga (4 at 2.81 and 1 at 2.88 Å) and 2 Ba at 3.53 Å [4 more Ga at 3.41 Å]"}, "lowest_mixture_of_other_formulas": [{"formula": "BaAuGa3", "space_group": "Cmcm", "share_of_atoms": 0.37, "formation_energy_eV_per_atom": -0.594, "structure_is_by_analogy": true}, {"formula": "AuGa2", "space_group": "Fm-3m", "share_of_atoms": 0.333, "formation_energy_eV_per_atom": -0.225, "structure_is_from": "the Materials Project"}, {"formula": "BaAuGa6", "space_group": "P4/mmm", "share_of_atoms": 0.296, "formation_energy_eV_per_atom": -0.42, "structure_is_from": "Alexandria"}], "energy_above_that_mixture_meV_per_atom": 117}, "notes_on_the_results": {"notes": ["No moments survive from a start with parallel spins.", "Its electrons could fill whole bands, but these overlap the next by at least 0.97 eV."]}, "run_times": {"relaxation_and_ground_state": ["The learned potential PET-MAD, first guess at the structure, which DFT may not use (9 atoms): 16 s on 4 vCPUs (AMD EPYC).", "r²SCAN single point, 4 runs (9 atoms): from 7 s (192 k-points, light settings) to 20 s (192 k-points, spin-polarised, light settings) on 4 vCPUs, summing to 51 s.", "r²SCAN relaxation (9 atoms, 192 k-points, 7 steps): 32 s on 4 vCPUs (Intel Xeon).", "r²SCAN relaxation (9 atoms, 486 k-points, 5 steps): 10 s on 16 vCPUs (AMD EPYC).", "r²SCAN single point with band energies (9 atoms, 256 k-points, bands at 126 k-points): 9 s on 16 vCPUs (AMD EPYC).", "r²SCAN single point with density of states (9 atoms, 108 k-points, 864-point k-mesh for the density of states): 43 s on 4 vCPUs (Intel Xeon).", "r²SCAN+SOC single point with density of states (9 atoms, 108 k-points, 864-point k-mesh for the density of states): 24 s on 16 vCPUs (AMD EPYC).", "Together these used 21 vCPU-minutes."]}}